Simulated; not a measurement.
{"formula": "Mg2VPt3Sb3", "space_group": "Cc", "property": "electric field gradients and quadrupole couplings", "method": {"name": "r²SCAN", "program": "dft", "known_error": "In our tests on 74 crystals, 83 quadrupole couplings of various elements lay typically 10% from the measured ones, and within 25% four times in five, though small ones can be far off."}, "notes": ["The gradients are for atoms at rest. Vzz is the tensor's principal value of largest size. A coupling is the size of eQVzz/h, for the isotope's tabulated quadrupole moment Q (Stone, IAEA, INDC(NDS)-0833, 2021). A site's number counts its element's sites in the structure's order.", "Spin–orbit coupling is left out, which can move the gradients at and beside Pt and Sb. In our tests it moved some heavy elements' by next to nothing, and Bi's in Bi₂Se₃ by over half."], "caution": "Some of these results are doubtful; see the notes after them.", "values": {"sites": {"Mg1": {"Vzz_1e21_V_per_m2": 0.36, "asymmetry": 0.14, "isotope": "25Mg", "quadrupole_coupling_size_MHz": 1.71, "highest_NQR_line_MHz": 0.511}, "Mg2": {"Vzz_1e21_V_per_m2": 0.31, "asymmetry": 0.25, "isotope": "25Mg", "quadrupole_coupling_size_MHz": 1.5, "highest_NQR_line_MHz": 0.446}, "V": {"Vzz_1e21_V_per_m2": -0.69, "asymmetry": 0.69, "isotope": "51V", "quadrupole_coupling_size_MHz": 0.868, "highest_NQR_line_MHz": 0.177}, "Pt1": {"Vzz_1e21_V_per_m2": null}, "Pt2": {"Vzz_1e21_V_per_m2": null}, "Pt3": {"Vzz_1e21_V_per_m2": null}, "Sb1": {"Vzz_1e21_V_per_m2": -2.96, "asymmetry": 0.84, "Vzz_axis": "at 83° to its shortest bond (to Pt)", "isotope": "121Sb", "quadrupole_coupling_size_MHz": 38.9, "highest_NQR_line_MHz": 10.6}, "Sb2": {"Vzz_1e21_V_per_m2": 2.11, "asymmetry": 0.57, "Vzz_axis": "towards a neighbouring Pt", "isotope": "121Sb", "quadrupole_coupling_size_MHz": 27.7, "highest_NQR_line_MHz": 7.88}, "Sb3": {"Vzz_1e21_V_per_m2": 3.28, "asymmetry": 0.05, "Vzz_axis": "at 14° to its shortest bond (to Pt)", "isotope": "121Sb", "quadrupole_coupling_size_MHz": 43.1, "highest_NQR_line_MHz": 12.9}}}, "structure": {"cell": {"a": 7.618, "b": 13.183, "c": 7.64, "beta": 109.54}, "sites": [["Mg", "4a", 0, 0.0834, 0], ["Mg", "4a", 0.007, 0.2516, 0.5005], ["V", "4a", 0.0068, 0.4177, 0.0029], ["Pt", "4a", 0.3596, 0.4159, 0.1205], ["Pt", "4a", 0.3882, 0.2385, 0.6218], ["Pt", "4a", 0.3927, 0.0727, 0.1383], ["Sb", "4a", 0.2445, 0.0839, 0.7575], ["Sb", "4a", 0.2592, 0.2444, 0.2501], ["Sb", "4a", 0.2619, 0.4112, 0.7482]], "relaxed_in": "r²SCAN", "starting_structure": "a calculated one from the Open Quantum Materials Database"}, "ground_state": {"method": "r²SCAN", "program": "dft", "energy_above_hull_meV_per_atom": 5, "magnetic_order": "none"}, "notes_on_the_results": {"notes": ["In 10²¹ V/m², Vzz comes out as +11.5 (asymmetry 0.15) at Pt1, +11.5 (asymmetry 0.23) at Pt2 and −8.22 (asymmetry 0.95) at Pt3. That isn't given as a value, since it's what is left of large parts that cancel, on which our codes have disagreed.", "By Löwdin's projections, Sb1's p orbital along the axis of Vzz holds 1.33 electrons, and the two across it 1.29 each on average; Sb2's p orbital along the axis of Vzz holds 1.30 electrons, and the two across it 1.31 each on average; Sb3's p orbital along the axis of Vzz holds 1.28 electrons, and the two across it 1.32 each on average. These counts move charge from anions to cations, so they compare only between sites with like neighbours, and to about 0.03 electron. In our tests an imbalance of under 0.2 electron followed the gradient poorly.", "Where the asymmetry is near 1, Vzz's sign and axis say little.", "The remaining notes are on the crystal's structure and ground state.", "The ground state's band edges weren't searched for again with spin–orbit coupling, so its gap with that may be too wide.", "Without spin–orbit coupling, a narrow gap in r²SCAN of a compound of Sb, Te, Hg or Tl can be too wide as well as too narrow."]}, "run_times": {"this_property": ["r²SCAN single point with electric field gradients (18 atoms, 96 k-points): 22 s on 16 vCPUs (Intel Xeon).", "r²SCAN single point (18 atoms, 96 k-points): 36 s on 16 vCPUs (Intel Xeon).", "Together these used 15 vCPU-minutes."]}}